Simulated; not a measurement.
{"formula": "Ca2RhTiO6", "space_group": "P2_1/c", "property": "relaxed structure and formation energy", "method": {"name": "r²SCAN", "program": "dft", "known_error": "On oxides and halides in our tests, it missed measured formation enthalpies by 0.07 eV per atom and volumes by 1% on average. Its competing phases and elements may have used one too. Put on one zero, their energies agreed within 0.13 meV per atom in nine of ten, but about one magnetic run in fifty ended in another state."}, "notes": ["A learned potential took the relaxation's first steps, and DFT finished it. No distortion of lower symmetry was looked for, except any that an order of spins or orbitals brings, so the crystal may be unstable against one.", "The hull is built from a list of measured and predicted phases of these elements, in the same method. Most of those were relaxed by a learned potential and then loosely by DFT, which in a few left the potential's cell as it was.", "In our tests the cohesive energies of 22 transition metals missed by 0.4 eV per atom on average, and a compound carries its elements' errors in proportion.", "The states at the Fermi level are averaged over about 0.1 eV.", "A label such as O1 counts that element's sites, in the structure's order.", "The formation energy is relative to fcc Ca, fcc Rh, ω-Ti (lower in r²SCAN than its usual form) and O₂ molecules.", "Our list of phases has no other structure of this formula, so none was compared.", "Without a U, r²SCAN can turn an insulating oxide or halide with moments into a metal.", "The calculation leaves out spin–orbit coupling, which is strong on Rh, and can change or remove the moments, and with them the order and any gap.", "r²SCAN can give a metal moments that are too large, or that the real one lacks, and can choose the wrong order."], "structure": {"cell": {"a": 5.36, "b": 5.476, "c": 9.315, "beta": 125.03}, "sites": [["Ca", "4e", 0.2388, 0.0488, 0.7497], ["Rh", "2a", 0, 0, 0], ["Ti", "2d", 0.5, 0, 0.5], ["O", "4e", 0.1645, 0.2045, 0.458], ["O", "4e", 0.2542, 0.7101, 0.4564], ["O", "4e", 0.334, 0.0206, 0.2524]], "relaxed_in": "r²SCAN", "before_relaxation": {"source": "a calculated one from the Alexandria database", "space_group": "P2_1/c", "cell": {"a": 5.412, "b": 5.546, "c": 9.412, "beta": 124.94}, "sites": [["Ca", "4e", 0.238, 0.0508, 0.7495], ["Rh", "2a", 0, 0, 0], ["Ti", "2d", 0.5, 0, 0.5], ["O", "4e", 0.1626, 0.2022, 0.4568], ["O", "4e", 0.2546, 0.7094, 0.4547], ["O", "4e", 0.3382, 0.0227, 0.2532]]}}, "values": {"formation_energy_eV_per_atom": -2.661, "energy_above_hull_meV_per_atom": 22, "cohesive_energy_eV_per_atom": 5.79, "band_gap_eV": 0.0, "states_at_fermi_level_per_eV_per_atom": 0.4, "unenhanced_sommerfeld_coefficient_mJ_per_K2_per_mol_of_atoms": 0.94, "density_g_per_cm3": 4.85, "volume_Å3_per_atom": 11.19, "magnetic_order": "ferromagnetic", "kind_of_order_is_decided_in_this_method": true, "net_moment_μB_per_formula_unit": 1.0, "dimensions_of_bonding": 3, "is_polar": false, "nearest_neighbours_Å": {"Ti–O": 1.94, "Rh–O": 1.98, "Ca–O": 2.33}, "neighbours": {"Ca": "8 O at 2.33 to 2.67 Å [2 more O at 3.08 to 3.16 Å]", "Rh": "6 O (2 at 1.98 and 4 at 1.99 Å) [RhO₆ octahedron]", "Ti": "6 O (2 at 1.94, 2 at 1.95 and 2 at 1.96 Å) [TiO₆ octahedron]", "O1": "1 Ti at 1.96 Å, 1 Rh at 1.99 Å (Ti–O–Rh 153°) and 3 Ca (1 at 2.35, 1 at 2.58 and 1 at 2.65 Å)", "O2": "1 Ti at 1.95 Å, 1 Rh at 1.99 Å (Ti–O–Rh 152°) and 3 Ca (1 at 2.35, 1 at 2.57 and 1 at 2.67 Å)", "O3": "1 Ti at 1.94 Å, 1 Rh at 1.98 Å (Ti–O–Rh 153°) and 2 Ca at 2.33 and 2.41 Å"}, "shortest_distances_of_other_pairs_Å": {"Ca–Rh": 3.12, "Ca–Ti": 3.12, "Ca–Ca": 3.75, "Rh–Ti": 3.81}, "lowest_mixture_of_other_formulas": [{"formula": "CaRhO3", "space_group": "Cmcm", "share_of_atoms": 0.5, "formation_energy_eV_per_atom": -1.919, "structure_is_from": "the Materials Project"}, {"formula": "CaTiO3", "space_group": "Pnma", "share_of_atoms": 0.5, "formation_energy_eV_per_atom": -3.447, "structure_is_from": "the Materials Project"}], "energy_above_that_mixture_meV_per_atom": 22}, "notes_on_the_results": {"notes": ["Through its 8 O, Ca shares faces with 1 Rh and 1 Ti, edges with 4 Ca, 2 Rh and 2 Ti, and corners with 6 Ca, 1 Rh and 1 Ti. Through its 6 O, Rh shares faces with 2 Ca, edges with 4 Ca, and corners with 2 Ca and 6 Ti. Through its 6 O, Ti shares faces with 2 Ca, edges with 4 Ca, and corners with 2 Ca and 6 Rh."]}, "run_times": {"relaxation_and_ground_state": ["The learned potential PET-MAD, first guess at the structure, which DFT may not use (20 atoms): 10 s on 4 vCPUs (Intel Xeon).", "r²SCAN single point, 2 runs (20 atoms): 20 s (36 k-points, spin-polarised) and 22 s (108 k-points, light settings) on 4 vCPUs (AMD EPYC).", "r²SCAN single point, 21 runs (spin-polarised): from 10 s (20 atoms, 120 k-points, light settings) to 5.7 min (80 atoms, 144 k-points) on 16 vCPUs (AMD EPYC), summing to 24 min.", "r²SCAN relaxation, 4 runs (spin-polarised): from 39 s (20 atoms, 200 k-points, 5 steps) to 4.8 min (40 atoms, 100 k-points, 10 steps) on 16 vCPUs (AMD EPYC), summing to 10 min.", "r²SCAN single point with band energies, 2 runs (20 atoms, 576 k-points, spin-polarised): 52 s (bands at 20 k-points) and 1.8 min (bands at 260 k-points) on 16 vCPUs (AMD EPYC).", "Together these used 9.8 vCPU-hours."]}}